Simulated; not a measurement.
{"step": "TiNF2* → TiNF* + F*", "face": "TiN(100)", "about": "Part of a network of reactions for the thermal atomic layer deposition of TiN on itself. The slab was cut from the crystal at rev-vdW-DF2's lattice (a = 4.230 Å), and is 6.4 Å thick, with its lowest 50% of atoms held and N and Ti outermost. In rev-vdW-DF2 it had the lowest surface energy of 6 endings with the film's own formula, of 6 low-index faces that aren't polar, each in its smallest cell. In rev-vdW-DF2's tests of this slab with Cl, CO and an adatom, a finer k-mesh than the energies' moved an energy of adsorption by up to 0.03 eV (1.4%), a wider cell (where the site was the same) by 0.010 eV (0.5%), and more held layers by 0.12 eV (6.2%), where the percentages are of those energies' mean size. Its low work function can bring the program's warning of density in the vacuum, but 7.5 Å more vacuum moved the energies of NH₃, NH₂ and Br by under 0.001 eV (0.1% of their binding). Vibrations are taken on a rigid slab, so by the reduced mass the stretch of a bond to one of its N, other than H's, can be a quarter or more too low.", "method": "Plane-wave PAW DFT in our DFT code. rev-vdW-DF2 made the structures and vibrations, from starts that learned potentials proposed, and r²SCAN+rVV10, optB88-vdW and RPBE are single points on those structures. optB88-vdW is close kin to rev-vdW-DF2, so their agreement shows little, and RPBE has no dispersion, so it binds large fragments too weakly. A star marks what is adsorbed. Each fragment is alone in its cell on a clean face, where a film that grows is crowded and rough. Energies are electronic, with no zero-point energy unless they say so. The slab is Ti48N48, with its lowest 48 atoms held, in a cell of 1.07 nm² by 22.5 Å, with a dipole correction. Its k-mesh is 2×2 shifted for structures and 3×3 for energies, which are extrapolated from a Gaussian smearing of 0.2 eV. Each energy had a search for lower electronic states. rev-vdW-DF2's also tested for a magnet, and the other methods have spin only where it found one. Wavenumbers are with the slab held still, so by the reduced mass the stretch of a bond to one of its atoms is too low, by up to about half where that atom is much the lighter. Reactants and products are each at their lowest found, and apart, from runs that aren't among those timed here. Atoms count as bonded within 1.22 times the sum of their covalent radii plus 0.1 Å, and hollows of different stacking aren't told apart.", "search": "The learned potential PET-MAD began 18 scans and 40 guesses with the bonds half made, and refined the lowest, which it also tried at 24 other places. Another learned potential climbed from 32 copies of the lowest tops. DFT tried 4 of the lowest paths, and a lower one may exist. Moves between sites and conformers are taken to be faster than the step. One calculator jumped between all these structures, which is the likely cause of any warning on its trajectory's energy.", "known_errors": ["Against 15 barriers of small molecules on Ru, Rh, Ir and NiAl, derived from measurements (three are those of functionals that match molecular beams, one of them RPBE), the mean absolute error was 0.41 eV (46% of the mean size) in rev-vdW-DF2, 0.50 (55%) in r²SCAN+rVV10, 0.35 (39%) in optB88-vdW and 0.16 (18%) in RPBE. On average rev-vdW-DF2 put the 7 from the gas 0.56 eV (77%) too low, the 5 splittings on the surface 0.29 eV (31%) too low and the 3 recombinations 0.28 eV (22%) too high. In rev-vdW-DF2, 29 differences between them of over 0.2 eV (0.87 on average) were 58% off, and 86% had the right sign. So rev-vdW-DF2 missed our pass mark (0.2 eV and 25%, with differences under 50% off and 85% right in sign). RPBE met it. Trends between faces are barely tested. No measured case had a halogen, a precursor or a large ligand, or was on Mo or a silicide.", "In all 26 whole reactions that were checked against tabulated enthalpies (of metal halides, carbonyls and RuO₄), all four methods put the way from the gaseous precursor to the film too far uphill, by a mean 1.6 to 1.9 eV a molecule (47% to 57% of the mean size). Their spread doesn't show this error, and how it's shared among the steps is unknown.", "A random 162 steps were searched again on PET-MAD alone, about three times as hard and from another seed. In rev-vdW-DF2 its top was over 0.1 eV lower (about 14% of a typical barrier) in 24, and that much higher in 11. Only 10 of the lower ones were converged saddles that lead to the products, and those were at most 0.5 eV lower.", "As a test of the program alone, VASP made r²SCAN+rVV10 single points on the same structures for 1099 steps of smaller fragments without spin. Its barriers differed from our DFT code's by a mean 0.004 eV (0.6% of their mean size), and by at most 0.03."], "outcome": "The top is a saddle that was converged on DFT's forces, with a negative curvature along its mode. DFT relaxations from its two sides gave the structures before and after it. Those could stop at 0.05 eV/Å, so either may be a shelf and no true minimum.", "top_above_the_reactants_eV": {"rev-vdW-DF2": 2.03, "r²SCAN+rVV10": 2.16, "optB88-vdW": 2.02, "RPBE": 2.01, "range": "0.15 eV, 7% of their mean size (0.14 eV without RPBE)"}, "reaction_energy_eV": {"rev-vdW-DF2": 1.21, "r²SCAN+rVV10": 1.18, "optB88-vdW": 1.15, "RPBE": 1.08, "range": "0.13 eV, 11% of their mean size (0.06 eV without RPBE)", "signs": "agree"}, "rates": {"about": "By transition-state theory, at kT/h over the highest in free energy of the top and the two sides, with no tunnelling, diffusion or count of equivalent paths. Where two fragments meet, a constant is per site, and is to be multiplied by both coverages. The adsorbate's atoms vibrate harmonically on a rigid slab, with imaginary modes and those under 50 cm⁻¹ raised to that, which understates the entropy of what is loosely bound.", "°C": [200, 300, 400], "forward": {"rev-vdW-DF2_zero_point_change_to_the_top_eV": -0.03, "rev-vdW-DF2_prefactor_over_the_top_at_300_°C_per_s": "6.6e+12", "log10_rate_constant_per_s": {"rev-vdW-DF2": [-8.6, -4.8, -2.2], "r²SCAN+rVV10": [-9.9, -5.9, -3.1], "optB88-vdW": [-8.4, -4.7, -2.1], "RPBE": [-8.4, -4.7, -2.0], "range": [1.5, 1.2, 1.1], "range_without_RPBE": [1.5, 1.2, 1.0]}}, "backward": {"rev-vdW-DF2_zero_point_change_to_the_top_eV": 0.0, "rev-vdW-DF2_prefactor_over_the_top_at_300_°C_per_s": "1.4e+12", "log10_rate_constant_per_s": {"rev-vdW-DF2": [3.4, 4.9, 6.0], "r²SCAN+rVV10": [1.8, 3.6, 4.9], "optB88-vdW": [2.9, 4.5, 5.7], "RPBE": [2.2, 3.9, 5.2], "range": [1.6, 1.3, 1.1], "range_without_RPBE": [1.6, 1.3, 1.1]}}}, "in_rev-vdW-DF2": {"apart": {"TiNF2*": "Ti to 1 N and 4 Ti; F to 1 Ti (×2); N to 1 Ti", "TiNF*": "Ti to 1 N and 4 Ti; F to 1 Ti; N to 1 Ti", "F*": "F to 1 Ti"}, "along_the_path": {"before": {"eV_against_the_top_on_the_structures_mesh": -2.05, "parting_Ti1–F3_Å": 1.95, "bonded": "Ti to 1 N and 4 Ti; F to 1 Ti (×2); N to 1 Ti"}, "top": {"eV_against_the_top_on_the_structures_mesh": 0.0, "parting_Ti1–F3_Å": 3.6, "bonded": "Ti to 1 N and 4 Ti; F to 1 Ti; F to 2 Ti; N to 1 Ti"}, "after": {"eV_against_the_top_on_the_structures_mesh": -0.69, "parting_Ti1–F3_Å": 4.94, "bonded": "Ti to 1 N and 4 Ti; F to 1 Ti (×2); N to 1 Ti"}}, "at_the_top": {"bonds_to_the_slab_Å": {"Ti1–N(s)": [1.96], "Ti1–Ti(s)": [2.76, 2.95, 3.14, 3.23], "F2–Ti(s)": [2.15], "F3–Ti(s)": [2.21, 2.27], "N4–Ti(s)": [1.93]}, "own_bonds_Å": {"Ti1–F2": 1.92, "Ti1–N4": 1.71}, "bader_charge_e": -1.05, "bader_charges_e": {"Ti1": 1.64, "F2": -0.74, "F3": -0.78, "N4": -1.17}, "work_function_eV": {"clean": 3.17, "with_it": 3.75}, "d_band_centre_of_the_bonded_atoms_when_clean_eV": 0.79, "largest_move_of_a_slab_atom_Å": 0.31, "wavenumbers_cm-1": "147i 107 148 173 233 241 275 301 310 507 531 841", "structure_Å": "Ti1 0.00 0.00 2.03; F2 -1.81 -0.65 2.09; F3 3.54 -0.60 1.74; N4 -0.13 1.71 2.04; Ti(s) 2.37 0.24 -0.02; Ti(s) -2.01 -0.58 -0.05; Ti(s) 0.58 -2.31 -0.16; Ti(s) -0.24 2.01 0.14; N(s) 0.17 -0.17 0.09; Ti(s) 4.67 -1.36 -0.01"}}, "run_times": ["a search for a fragment's poses with the learned potential PET-MAD (100 atoms): 405 s on 16 vCPUs (AMD EPYC).", "a search for a step's saddles with the learned potential PET-MAD (100 atoms): 525 s on 16 vCPUs (Intel Xeon).", "rev-vdW-DF2 search for a saddle and its ends in our DFT code, with the learned potential PET-MAD choosing the steps, 2 runs (100 atoms): 965 to 1,027 s each on 16 vCPUs (AMD EPYC, Intel Xeon).", "rev-vdW-DF2 relaxation of a slab in our DFT code (96 atoms): 72 s on 16 vCPUs (Intel Xeon).", "rev-vdW-DF2 single point on a slab in our DFT code, with a search for lower electronic states, 3 runs (96 to 100 atoms): 50 to 526 s each on 16 vCPUs (AMD EPYC, Intel Xeon).", "r²SCAN+rVV10 single point on a slab in our DFT code, with a search for lower electronic states, 2 runs (96 to 100 atoms): 131 to 168 s each on 16 vCPUs (AMD EPYC).", "optB88-vdW single point on a slab in our DFT code, with a search for lower electronic states, 2 runs (96 to 100 atoms): 105 to 126 s each on 16 vCPUs (Intel Xeon).", "RPBE single point on a slab in our DFT code, with a search for lower electronic states, 2 runs (96 to 100 atoms): 47 to 62 s each on 16 vCPUs (Intel Xeon).", "searches for saddles and their ends with a learned potential, and not DFT (100 atoms): 28 s on one shared H100.", "rev-vdW-DF2 force constants of an adsorbate by finite differences in our DFT code (100 atoms): 355 s on 16 vCPUs (AMD EPYC)."]}